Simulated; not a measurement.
{"formula": "BaSrCaWO6", "space_group": "P-1", "property": "refractive index and optical absorption", "method": {"name": "r²SCAN by independent particles, moved to HSE06's gap, without excitons, local fields, phonons or spin–orbit coupling", "program": "dft", "known_error": "In our tests on 54 crystals with direct gaps over 1.2 eV, it missed the refractive index measured below the gap by 3% on average, while Abbe numbers were about a quarter too high, and absorption near the edge was often only half the measured."}, "notes": ["If p, d or f levels of W form a band edge, spin–orbit coupling mixes them, which can brighten a weak or forbidden transition, though not one that parity forbids.", "The onsets share the error of HSE06's gap. In our tests on 35 oxides of early transition metals to which it gave over 4 eV, HSE06's gap was always wider than the measured one, mostly an edge of absorption, by 1.0 eV on average.", "The remaining notes are on the crystal's structure and ground state.", "In a wide-gap oxide of Ti, V, Nb, Ta, Mo or W, the gap in r²SCAN is typically 0 to 15% below the measured edge of absorption, by our tests."], "structure": {"cell": {"a": 5.884, "b": 5.885, "c": 8.31, "alpha": 90.38, "beta": 90.29, "gamma": 89.8}, "sites": [["Ba", "2i", 0.004, 0.5146, 0.7498], ["Sr", "2i", 0.498, 0.0227, 0.7505], ["Ca", "1a", 0, 0, 0], ["Ca", "1h", 0.5, 0.5, 0.5], ["W", "1b", 0, 0, 0.5], ["W", "1e", 0.5, 0.5, 0], ["O", "2i", 0.0675, -0.0166, 0.2731], ["O", "2i", 0.2053, 0.2516, 0.5217], ["O", "2i", 0.2432, 0.3003, 0.985], ["O", "2i", 0.2518, 0.7982, 0.5439], ["O", "2i", 0.3077, 0.7606, 0.9581], ["O", "2i", 0.4515, 0.5401, 0.2274]], "relaxed_in": "r²SCAN", "starting_structure": "a calculated one from the Materials Project"}, "values": {"refractive_index_at_long_wavelengths": 2.03, "electronic_permittivity": 4.11, "refractive_index_at_589_nm": 2.08, "refractive_index_at_589_nm_by_polarisation": {"at 38° from b": 2.07, "at 20° from c": 2.08, "at 35° from a": 2.09}, "birefringence_at_long_wavelengths": 0.014, "birefringence_at_589_nm": 0.014, "abbe_number": 28, "onset_of_direct_absorption_at_1_per_μm_eV": 4.81, "onset_above_band_gap_eV": 0.3, "onset_of_direct_absorption_at_10_per_μm_eV": 4.97, "direct_absorption_at_589_nm_per_μm": 0, "efficiency_of_an_ideal_solar_cell_0.5_μm_thick_by_direct_absorption_percent": 0.0}, "ground_state": {"method": "r²SCAN", "program": "dft", "energy_above_hull_meV_per_atom": 14, "magnetic_order": "none"}, "notes_on_the_results": {"notes": ["Every transition is moved up by 1.03 eV, which makes the least direct gap 4.53 eV, as in HSE06. That is also its band gap, to within 0.02 eV.", "The transition across r²SCAN's least direct gap, at Γ, is forbidden or nearly so: its Kane energy 2|p|²/m is under 0.01 eV. The first transition at that point whose mean Kane energy is 1 eV or more lies 0.47 eV higher.", "The polarisations' onsets lie close together: their spread, from where one reaches 1 per μm to where all do, is 0.07 eV.", "Up to 12 eV, the mean ε₂, smoothed by 0.1 eV, has peaks of 7.5 at 5.9 eV and 5.2 at 9.4 eV."]}, "run_times": {"this_property": ["HSE06 single point with band energies (20 atoms, 24 k-points, bands at 5 k-points): 21 s on 16 vCPUs (AMD EPYC).", "r²SCAN single point with independent-particle optics (20 atoms, 64 k-points, 182 bands, k·p interpolation between the k-points): 42 s on 16 vCPUs (AMD EPYC).", "r²SCAN single point with independent-particle optics (20 atoms, 64 k-points, 1 k-point for the optics, 76 empty bands): 17 s on 16 vCPUs (AMD EPYC).", "Together these used 21 vCPU-minutes."]}}